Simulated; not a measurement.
{"formula": "Ga4SnS7", "space_group": "Pc", "property": "relaxed structure and ground state", "method": {"name": "BEEF-vdW", "program": "VASP 6.6.1", "in_general": "The crystal is relaxed with density functional theory in VASP, a plane-wave PAW code, using BEEF-vdW, a nonlocal van der Waals functional that was trained on molecules, solids and surfaces, with spin. DFT starts from a learned potential's guess (PET-MAD or PET-OMat) where that lies near the starting structure, and from the starting structure too where the guess goes far. A few collinear magnetic orders are tried wherever a moment survives, and the relaxation keeps the starting symmetry unless such an order lowers it. All this is at 0 K, for perfectly ordered crystals, without zero-point energy, spin–orbit coupling or a Hubbard U. VASP gives the energies, forces and stresses, and our own optimiser moves the atoms and the cell, with the stress corrected for the finite cutoff."}, "structure": {"cell": {"a": 7.422, "b": 6.522, "c": 12.736, "beta": 105.9}, "sites": [["Ga", "2a", 0, 0.0558, 0], ["Ga", "2a", 0.2474, 0.4271, 0.5059], ["Ga", "2a", 0.3665, 0.2447, 0.2394], ["Ga", "2a", 0.501, 0.0699, 0], ["Sn", "2a", 0.8397, 0.3671, 0.1916], ["S", "2a", 0.0881, 0.0655, 0.1901], ["S", "2a", 0.2145, 0.2408, 0.9276], ["S", "2a", 0.369, 0.4243, 0.6886], ["S", "2a", 0.4742, 0.2635, 0.4328], ["S", "2a", 0.5983, 0.0571, 0.1901], ["S", "2a", 0.7329, 0.2554, 0.9575], ["S", "2a", 0.9618, 0.2738, 0.4374]], "relaxed_in": "BEEF-vdW", "starting_structure": "a measured one from the Crystallography Open Database", "before_relaxation": {"space_group": "Pc", "cell": {"a": 7.269, "b": 6.361, "c": 12.408, "beta": 106.56}, "sites": [["Ga", "2a", 0, 0.0627, 0], ["Ga", "2a", 0.2514, 0.4225, 0.5097], ["Ga", "2a", 0.3738, 0.2488, 0.2437], ["Ga", "2a", 0.5075, 0.0757, 0.0021], ["Sn", "2a", 0.8498, 0.3801, 0.1976], ["S", "2a", 0.0915, 0.0692, 0.1931], ["S", "2a", 0.2169, 0.2449, 0.9285], ["S", "2a", 0.368, 0.4135, 0.6951], ["S", "2a", 0.4828, 0.2634, 0.4391], ["S", "2a", 0.6094, 0.0647, 0.1948], ["S", "2a", 0.7327, 0.2652, 0.9536], ["S", "2a", 0.9613, 0.2716, 0.4375]]}}, "values": {"volume_Å3_per_atom": 24.71, "density_g_per_cm3": 3.48, "formation_energy_eV_per_atom": -0.678, "band_gap_eV": 2.26, "least_direct_gap_eV": 2.41, "magnetic_order": "none"}, "measured": ["Measured at an unlisted temperature: a = 7.269 Å, b = 6.361 Å, c = 12.408 Å and β = 106.56° (Luo et al., Chemistry of Materials, 2014; COD 4001920). The relaxed volume is 7.8% larger. In the measured cell, the relaxed fractional coordinates put every atom within 0.11 Å of its measured place."], "notes_on_the_results": {"notes": ["Relaxed Ga₄SnS₇: space group Pc, 24 atoms in the primitive cell, 24.71 Å³ per atom, 3.48 g/cm³", "Neighbours: Ga1, Ga2, Ga3 and Ga4 have 4 S at 2.25 to 2.39 Å [GaS₄ tetrahedron, angles 102 to 119°]. Sn has 4 S (2 at 2.70, 1 at 2.96 and 1 at 3.07 Å) [SnS₄, all to one side, with angles of 79 to 154°]. S1, S5 and S6 have 2 Ga at 2.29 to 2.33 Å (103 to 107° apart) and 1 Sn at 2.70 to 2.96 Å. S2 and S4 have 3 Ga at 2.33 to 2.39 Å. S3 has 2 Ga at 2.25 and 2.26 Å (105° apart). S7 has 2 Ga at 2.28 and 2.29 Å (105° apart) and 1 Sn at 3.07 Å. The shortest Ga–Sn distance is 3.56 Å and Ga–Ga 3.57 Å.", "Formation energy: −0.678 eV per atom, from α-Ga (space group Cmce), grey Sn (space group Fd-3m) and orthorhombic S₈ (space group Fddd).", "Magnetism: no moments survive from a start with parallel spins.", "Band gap (BEEF-vdW): 2.26 eV, indirect, from a point near k = (0.4, 0, −0.16) to Γ. The least direct gap is 2.41 eV, at Γ. Here k is in the reciprocal axes of the conventional cell."]}, "run_times": {"this_calculation": ["The learned potential PET-MAD, first guess at the structure, which DFT may not use (24 atoms): 11 s on 4 vCPUs (AMD EPYC).", "VASP, BEEF-vdW single point, 2 runs (24 atoms): 2.0 min (12 k-points, spin-polarised, light settings) and 2.4 min (36 k-points) on 32 vCPUs (AMD EPYC).", "The learned potential PET-OMat, finite-difference Hessian to precondition DFT's relaxation (24 atoms): 16 s on 4 vCPUs (AMD EPYC).", "VASP, BEEF-vdW relaxation (24 atoms, 12 k-points, 4 steps): 4.2 min on 32 vCPUs (AMD EPYC).", "VASP, BEEF-vdW single point with band energies (24 atoms, 18 k-points, bands at 101 k-points): 10 min on 32 vCPUs (AMD EPYC).", "Together these used 10 vCPU-hours."]}}